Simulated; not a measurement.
{"formula": "Sc2Cr3Ge4", "space_group": "P2_1/c", "property": "altermagnetism and spin splitting", "method": {"name": "r²SCAN", "program": "The DFT code and BoltzTraP2 26.3.1", "known_error": "Its classing of a given order agreed with a second analysis for all 137 antiferromagnets in our tests, and r²SCAN overstated the largest splitting by 40% in the one metal that we set against photoemission (Yang et al., arXiv:2405.12575)."}, "notes": ["The remaining notes are on the crystal's structure and ground state.", "A non-collinear magnetic order, of which none was calculated, may be lower.", "r²SCAN can give a metal moments that are too large, or that the real one lacks, and can choose the wrong order.", "r²SCAN's large moments on Cr made several metals' volumes over 5% too large in our tests."], "caution": "The crystal's structure or ground state is in some doubt; see the notes after the results.", "values": {"is_altermagnet": true, "largest_spin_moment_within_a_sphere_μB": 2.99, "wave_type": "d", "mean_splitting_in_the_top_1_eV_of_filled_states_eV": 0.044, "mean_splitting_in_the_bottom_1_eV_of_empty_states_eV": 0.05, "largest_splitting_in_those_filled_states_eV": 0.214, "largest_spin_polarisation_of_a_current_percent": 35, "is_clearly_below_other_sorts_of_order": false, "best_other_order_less_best_altermagnet_meV_per_magnetic_atom": 1.9}, "structure": {"cell": {"a": 6.851, "b": 6.864, "c": 6.699, "beta": 109.81}, "sites": [["Sc", "4e", 0.3098, 0.1755, 0.4404], ["Cr", "2a", 0, 0, 0], ["Cr", "4e", 0.2549, 0.6582, 0.2535], ["Ge", "4e", 0.0022, 0.6349, 0.8656], ["Ge", "4e", 0.4134, 0.5461, 0.6479]], "relaxed_in": "r²SCAN", "starting_structure": "a calculated one from the Alexandria database"}, "ground_state": {"method": "r²SCAN", "program": "dft", "energy_above_hull_meV_per_atom": 0, "magnetic_order": "antiferromagnetic", "kind_of_order_is_decided_in_this_method": false}, "notes_on_the_results": {"notes": ["In the calculated order, spins are opposed in half of the Cr1–Cr2 pairs at 2.99 Å and in half at 3.07 Å. An element's sites are numbered as they come in the structure. The real crystal's pattern can be another.", "It is an altermagnet, of d-wave type. No translation or inversion takes one spin's atoms to the other's, but a twofold screw rotation does. So the two spins' bands are split, with a sign that changes across two surfaces through Γ. Of the orders that were searched, the best that isn't an altermagnet lies within 4 meV per Cr of it, which is too close to rank. An order that alternates from cell to cell is no altermagnet. For each of the 7 distinct ways to double the cell, the one that is most like this order was also run, with no atom moved from this order's own relaxed structure. The lowest of those, which alternates across the (110) planes, lies 22 meV per Cr higher. The energy that is given for the best other order counts the lowest of the doubled cells too.", "The splittings leave out spin–orbit coupling, and are between each band and the same band of the other spin at its k-point. A mean splitting is over a mesh of 251 k-points that is skewed to keep off the planes where symmetry allows no splitting. The largest splitting found in the top 1 eV of the filled states is 0.21 eV, between −1.19 and −0.98 eV from the Fermi level, at a point near k = (0.37, 0.12, 0.28). Bands are paired in order of energy, which understates a splitting where they cross. By BoltzTraP2, at 300 K and with one relaxation time for both spins, a current is polarised by up to 35%, one way roughly along [1 1 0] and the other way roughly along [1 −1 0]. Here k is in the reciprocal axes of the conventional cell.", "The remaining notes are on the crystal's structure and ground state.", "The magnetic order is undecided, since the lowest states are too close to rank with confidence.", "In its magnetic order, a distortion shifts atoms by up to 0.09 Å, which is averaged out in the structure that is given."]}, "run_times": {"this_property": ["r²SCAN single point with band energies (18 atoms, 336 k-points, bands at 125 k-points, spin-polarised): 2.5 min on 16 vCPUs (Intel Xeon).", "BoltzTraP2, band interpolation and Boltzmann transport for one spin (18 atoms, 9 bands, 361 irreducible k-points): 3 s on 16 vCPUs (AMD EPYC).", "r²SCAN single point, 8 runs (spin-polarised): from 1.7 min to 3.8 min (both of those: 36 atoms, 96 k-points) on 16 vCPUs (Intel Xeon), summing to 19 min.", "Together these used 5.8 vCPU-hours."]}}